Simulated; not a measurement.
{"formula": "ZnIn4P4S", "space_group": "R3m", "property": "surface energy and band edges", "of": {"face": "(1 0 -1 1)", "terminations": ["S, with In at 0.18 Å beneath it as cut", "In, with P at 0.18 Å and Zn at 0.72 Å beneath it as cut"]}, "method": {"name": "r²SCAN+rVV10 on a slab", "program": "dft"}, "notes": ["The cut breaks 7.3 In–P (2.52 to 2.53 Å) and 2.9 Zn–S (2.49 Å) bonds per nm², for the two new faces together.", "The slab's two sides differ, so its energy and stress are their means, and any pair of numbers is in the order of the terminations.", "The slab is bare and stoichiometric. A learned potential (PET-OMat) chose its cut."], "caution": "Some of these results are doubtful; see the notes after them.", "structure": {"cell": {"a": 4.113, "c": 50.026}, "sites": [["Zn", "3a", 0, 0, 0], ["In", "3a", 0, 0, 0.2001], ["In", "3a", 0, 0, 0.3966], ["In", "3a", 0, 0, 0.6015], ["In", "3a", 0, 0, 0.7983], ["P", "3a", 0, 0, 0.0461], ["P", "3a", 0, 0, 0.2513], ["P", "3a", 0, 0, 0.4478], ["P", "3a", 0, 0, 0.8495], ["S", "3a", 0, 0, 0.6516]], "relaxed_in": "r²SCAN+rVV10", "starting_structure": "a calculated one, made by putting other elements into a structure from the Materials Project or the Crystallography Open Database and relaxing it with the learned potential PET-OMat", "slab": {"atoms": 100, "thickness_A": 17.8, "surface_cell": {"a": 8.23, "b": 16.84, "gamma": 97.0}}}, "values": {"mean_surface_energy_J_per_m2": null, "ionisation_energy_eV": null, "electron_affinity_eV": null}, "ground_state": {"method": "r²SCAN+rVV10", "program": "dft", "energy_above_hull_meV_per_atom": 38, "magnetic_order": "none"}, "notes_on_the_results": {"notes": ["As cut, the slab has an electric field inside, from a polar cut or from charge that passes between its sides, and it wasn't relaxed. Another termination of this face needn't have one. Such a field tilts a slab's levels, and makes its energy depend on its thickness. So its figures are unreliable, and none is given as a value.", "The remaining notes are on the crystal's structure and ground state.", "At its size, the gap in r²SCAN+rVV10 is typically 20 to 40% too narrow, by our tests, and can be under half the real one."], "on_the_method": {"known_error": "None applies, since it gives no value."}}, "run_times": {"this_property": ["The learned potential PET-OMat, first guess at the structure, which DFT may not use (10 atoms): 7 s on 4 vCPUs (AMD EPYC).", "The learned potential PET-OMat, screening and relaxations of candidate slabs, 4 runs (at most 128 atoms): from 41 s (1 face) to 7.3 min (14 faces) on 16 vCPUs, summing to 12 min.", "r²SCAN+rVV10 relaxation in a fixed cell, 4 runs (cell with vacuum): from 44 s (50 atoms, 8 k-points, 4 steps) to 99 s (80 atoms, 8 k-points, 6 steps) on 16 vCPUs (AMD EPYC), summing to 4.7 min.", "r²SCAN+rVV10 single point, 24 runs: from 11 s (20 atoms, 80 k-points) to 8.3 min (100 atoms, 28 k-points, cell with vacuum) on 16 vCPUs (AMD EPYC), summing to 58 min.", "r²SCAN+rVV10 single point (10 atoms, 136 k-points): 27 s on 4 vCPUs (AMD EPYC).", "r²SCAN+rVV10 single point with band energies, 2 runs (80 atoms, cell with vacuum): 2.4 min (7 k-points, bands at 15 k-points) and 2.7 min (8 k-points, bands at 17 k-points) on 16 vCPUs (AMD EPYC).", "r²SCAN+rVV10 single point with band energies (10 atoms, 100 k-points, bands at 1 k-point): 11 s on 4 vCPUs (AMD EPYC).", "HSE06 single point, 3 runs: from 20 s (10 atoms, 100 k-points) to 2.7 min (50 atoms, 4 k-points, cell with vacuum) on 16 vCPUs (AMD EPYC), summing to 5.1 min.", "Together these used 23 vCPU-hours.", "These runs were for 8 cuts of its faces together."]}}